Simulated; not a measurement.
{"formula": "KCmSiSe4", "space_group": "P2_1", "property": "refractive index and optical absorption", "method": {"name": "r²SCAN+rVV10 by independent particles, moved to HSE06's gap, without excitons, local fields, phonons or spin–orbit coupling", "program": "dft", "known_error": "We have no test on magnets, and in our tests on 54 other crystals with direct gaps over 1.2 eV, it missed the refractive index measured below the gap by 3% on average."}, "notes": ["In a magnet one shift for all transitions is crude, and those within an ion's own shell, which colour many such crystals, are missing. If p, d or f levels of Cm form a band edge, spin–orbit coupling mixes them, which can brighten a weak or forbidden transition, though not one that parity forbids, and can shrink the spread between polarisations. r²SCAN+rVV10 misplaces the f levels of Cm, so the transitions from or to them are unreliable.", "Spin–orbit coupling, which is left out, narrows the band gap by an estimated 0.29 eV, and may move the onsets by as much.", "The onsets share the error of HSE06's gap. We have no test on such magnets, and in our tests on four magnetic dioxides of actinides HSE06 missed the measured gap by 0.3 eV on average.", "The remaining notes are on the crystal's structure and ground state.", "Nearly all the compounds of Cm from which the hull is built are copies of like elements' compounds, so a missing competing phase is likelier than usual.", "The gap in r²SCAN+rVV10 is typically 20 to 30% too narrow, by our tests.", "With spin–orbit coupling a gap in r²SCAN+rVV10 is usually too narrow, so it needn't be nearer the real one than the gap without.", "r²SCAN+rVV10 can choose the wrong magnetic order, or give one to a crystal that really has none."], "caution": "The crystal's structure or ground state is in some doubt; see the notes after the results.", "structure": {"cell": {"a": 6.702, "b": 6.941, "c": 8.831, "beta": 108.01}, "sites": [["K", "2a", 0.2396, 0, 0.4366], ["Cm", "2a", 0.2693, 0.0118, 0.9476], ["Si", "2a", 0.284, 0.4768, 0.182], ["Se", "2a", 0.0829, 0.4269, 0.9261], ["Se", "2a", 0.0876, 0.4756, 0.3465], ["Se", "2a", 0.4705, 0.739, 0.7684], ["Se", "2a", 0.4854, 0.7468, 0.216]], "relaxed_in": "r²SCAN+rVV10", "starting_structure": "a guess, made by putting other elements into another crystal's structure, with its cell estimated from like compounds, by learned potentials and a fit to DFT's volumes"}, "values": {"refractive_index_at_long_wavelengths": 2.36, "electronic_permittivity": 5.55, "refractive_index_at_589_nm": 2.49, "refractive_index_at_589_nm_by_polarisation": {"nearly perpendicular to the ab plane": 2.41, "along b": 2.51, "at 4° from a": 2.56}, "birefringence_at_long_wavelengths": 0.114, "birefringence_at_589_nm": 0.152, "abbe_number": 13, "onset_of_direct_absorption_at_1_per_μm_eV": 3.16, "onset_above_band_gap_eV": 0.09, "onset_of_direct_absorption_at_10_per_μm_eV": 3.5, "direct_absorption_at_589_nm_per_μm": 0, "efficiency_of_an_ideal_solar_cell_0.5_μm_thick_by_direct_absorption_percent": 3.0}, "ground_state": {"method": "r²SCAN+rVV10", "program": "dft", "energy_above_hull_meV_per_atom": 0, "magnetic_order": "antiferromagnetic"}, "notes_on_the_results": {"notes": ["Every transition is moved up by 0.54 eV, which makes the least direct gap 3.09 eV, as in HSE06. That is also its band gap, to within 0.02 eV.", "The transition across r²SCAN+rVV10's least direct gap is forbidden or nearly so: its Kane energy 2|p|²/m is under 0.01 eV. The first transition at that point whose mean Kane energy is 1 eV or more lies 0.87 eV higher.", "Some polarisation reaches 1 per μm at 3.14 eV, and at 3.30 eV all of them do, a spread of 0.16 eV. The first polarisation lies along b and the last nearly perpendicular to the ab plane, 90° apart.", "Up to 10 eV, the mean ε₂, smoothed by 0.1 eV, has a peak of 8.6 at 7.1 eV.", "Sunlight (AM1.5G) offers 1.5 mA/cm² above the band gap of 3.07 eV, of which a film 500 nm thick on a mirror, with no reflection at its front, absorbs 1.2. With only the radiative loss of a perfect absorber with that gap, a film's efficiency would be 3.0%.", "The remaining notes are on the crystal's structure and ground state.", "The ground state's band edges weren't searched for again with spin–orbit coupling, so its gap with that may be too wide."]}, "run_times": {"this_property": ["HSE06 single point with band energies (28 atoms, 12 k-points, bands at 6 k-points, spin-polarised): 40 min on 32 vCPUs (Intel Xeon).", "r²SCAN+rVV10 single point with independent-particle optics, 2 runs (28 atoms, 60 k-points, spin-polarised): 4.2 min (1 k-point for the optics, 107 empty bands) and 1.8 h (187 empty bands, k·p interpolation between the k-points) on 16 vCPUs (Intel Xeon).", "Together these used 51 vCPU-hours."]}}